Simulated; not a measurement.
{"formula": "Rb3Ca2SnCl9", "space_group": "P-3m1", "property": "effective masses", "method": {"name": "r²SCAN+rVV10 without spin–orbit coupling or phonons, as the bare bands' conductivity masses, averaged over each edge's carriers at 300 K", "program": "The DFT code and BoltzTraP2 26.3.1", "known_error": "We have no test on bands as narrow as its holes', whose masses depend strongly on the functional, and whose real carriers often hop as small polarons, while in our tests the electrons' masses of 12 semiconductors were 8% off HSE06's."}, "notes": ["A carrier's mass is the harmonic mean over directions.", "The distance to the next band is the least at one k-point, among the states within 0.1 eV of the edge.", "Spin–orbit coupling on its heavy atoms can change the masses markedly.", "The remaining notes are on the crystal's structure and ground state.", "The gap of a halide in r²SCAN+rVV10 is typically 25 to 35% too narrow, by our tests.", "With spin–orbit coupling a gap in r²SCAN+rVV10 is usually too narrow, so it needn't be nearer the real one than the gap without."], "values": {"electron_mass_mₑ": 0.93, "electron_masses_by_direction_mₑ": {"in the ab plane": 0.66, "along c": 4.7}, "electron_density_of_states_mass_mₑ": 1.1, "effective_density_of_conduction_states_at_300_K_per_cm3": 2.8e+19, "conduction_bottom_at": "A", "distance_to_the_next_conduction_band_eV": 0.06, "hole_mass_mₑ": 6.6, "hole_masses_by_direction_mₑ": {"in the ab plane": 4.6, "along c": 39}, "hole_density_of_states_mass_mₑ": 11, "effective_density_of_valence_states_at_300_K_per_cm3": 8.8e+20, "valence_top_at": "H", "distance_to_the_next_valence_band_eV": 1.46}, "structure": {"cell": {"a": 7.632, "c": 9.359}, "sites": [["Rb", "1a", 0, 0, 0], ["Rb", "2d", "1/3", "2/3", 0.3364], ["Ca", "2d", "1/3", "2/3", 0.8397], ["Sn", "1b", 0, 0, 0.5], ["Cl", "3e", 0.5, 0, 0], ["Cl", "6i", 0.17, 0.83, 0.6717]], "relaxed_in": "r²SCAN+rVV10", "starting_structure": "a calculated one from the Alexandria database"}, "ground_state": {"method": "r²SCAN+rVV10", "program": "dft", "energy_above_hull_meV_per_atom": 51, "magnetic_order": "none"}, "run_times": {"this_property": ["r²SCAN+rVV10 single point with band energies, 5 runs (15 atoms, 18 k-points): from 9 s (bands at 24 k-points) to 80 s (bands at 320 k-points) on 16 vCPUs (Intel Xeon), summing to 2.7 min.", "BoltzTraP2, band interpolation and Boltzmann transport (15 atoms, 5 bands, 269 irreducible k-points): 3 s on 4 vCPUs (AMD EPYC).", "Together these used 43 vCPU-minutes."]}}